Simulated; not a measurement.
{"formula": "TaMnPd6", "space_group": "P4/mmm", "property": "magnetic moments under pressure", "method": {"name": "r²SCAN, from cells of slightly less and more volume with the shape and atoms relaxed, at 0 K", "program": "dft", "known_error": "In our tests of r²SCAN on three strongly magnetic metals, the net moment's fall with pressure was within 12% of the measured one in two of them, but three times too small in YFe₂, and in 29 crystals whose d ln m/d ln V was 1 or more, another meta-GGA found no magnetic order in half, and typically differed by a factor of two in the rest."}, "notes": ["The values leave out spin–orbit coupling.", "The remaining notes are on the crystal's structure and ground state.", "r²SCAN can give a metal moments that are too large, or that the real one lacks, and can choose the wrong order."], "caution": "The crystal's structure or ground state is in some doubt; see the notes after the results.", "structure": {"cell": {"a": 3.924, "c": 7.824}, "sites": [["Ta", "1a", 0, 0, 0], ["Mn", "1b", 0, 0, 0.5], ["Pd", "1c", 0.5, 0.5, 0], ["Pd", "1d", 0.5, 0.5, 0.5], ["Pd", "4i", 0, 0.5, 0.2444]], "relaxed_in": "r²SCAN", "starting_structure": "a calculated one from the Alexandria database"}, "values": {"log_moment_slope_with_log_volume": 0.14, "hydrostatic_bulk_modulus_GPa": 186}, "ground_state": {"method": "r²SCAN", "program": "dft", "energy_above_hull_meV_per_atom": 0, "magnetic_order": "ferromagnetic", "kind_of_order_is_decided_in_this_method": false}, "notes_on_the_results": {"notes": ["With 2% less and more volume (steps of 0.02 in ln V), and the shape and atoms relaxed, in the same magnetic order, the pressure changes by +3.93 and −3.53 GPa, which is a bulk modulus of 186 GPa. Each 1% of volume changes a by 0.32% and c by 0.35%.", "The integral of the spin density's size, which is 0.63 μB per atom, changes by −0.29% when squeezed and by +0.28% when stretched, so d ln m/d ln V is 0.14. The net moment changes by −0.010 and +0.013 μB per formula unit.", "The remaining notes are on the crystal's structure and ground state.", "The magnetic order is undecided, since the lowest states are too close to rank with confidence."]}, "run_times": {"this_property": ["r²SCAN relaxation in a fixed cell, 5 runs (8 atoms, 810 k-points, spin-polarised): from 15 s (2 steps) to 22 s (3 steps) on 16 vCPUs (AMD EPYC), summing to 90 s."]}}